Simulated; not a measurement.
{"formula": "InAs", "space_group": "F-43m", "property": "point defect", "of": {"defect": "Sb on In's site"}, "method": {"name": "DD-RSH-CAM supercell at one k-point, with the atoms relaxed from where r²SCAN+rVV10 left them after a search in PBEsol, and corrected for its size, with r²SCAN+rVV10's changes of energy in a larger supercell of 128 atoms", "program": "VASP 6.6.1, with our DFT code for the band gap and the permittivities, and pydefect 0.10.1 for the correction", "known_error": "This sort of defect wasn't checked systematically, but donors' levels deeper than 0.1 eV were 0.4 eV from measured ones on average, and anion vacancies' 0.2 eV; those tests had no larger supercell and no relaxation in the hybrid. This method failed a later check on impurities in Ge, which was that check's only host with a gap under 1 eV. It missed 3 of 7 measured levels, and we allowed at most a fifth. With each missed one put at a band edge, it was off by 30% of the gap on average, and a guess of mid-gap by 38%. That leaves out 23 more, which it hadn't settled or hadn't been run for."}, "notes": ["Those differ slightly, which adds to the error of any difference between the runs, and can by itself fail a check.", "Charges from +2 to −2 were calculated, in a supercell of 54 atoms whose images lie 12.9 Å apart. There, at one mean-value k-point, away from Γ, VASP relaxed 17 defect structures with PBEsol, and then, with r²SCAN+rVV10, the best at each charge that the defect held. A relaxation stops, often at its first step in the second functional, once it is predicted to gain under 4 meV more in the first or 8 meV in the second, and that gain is counted. One that runs out of steps may have up to 50 meV left. The size correction (after Kumagai and Oba) uses a static permittivity of 14.9, from our DFT code's perturbation theory with r²SCAN. That functional gives this crystal a direct gap of only 0.15 eV, so the permittivity is a rough one, from a coarse k-mesh that avoids the points of high symmetry.", "Only the nearest neighbours are listed, so longer bonds may be left out."], "caution": "Some of these results are doubtful; see the notes after them.", "structure": {"cell": {"a": 6.082}, "sites": [["In", "4a", 0, 0, 0], ["As", "4c", 0.25, 0.25, 0.25]], "relaxed_in": "r²SCAN+rVV10", "starting_structure": "a measured one from the Crystallography Open Database"}, "values": {"host_band_gap_eV": 0.47, "stable_charges": null, "transition_levels": [{"charges": "+2/+1", "above_valence_band_eV": null, "below_conduction_band_eV": null}, {"charges": "+1/0", "above_valence_band_eV": null, "below_conduction_band_eV": null}]}, "ground_state": {"method": "r²SCAN+rVV10", "program": "our DFT code", "energy_above_hull_meV_per_atom": 0, "magnetic_order": "none"}, "notes_on_the_results": {"notes": ["VASP then relaxed the perfect cell and five of the defect's structures in DD-RSH-CAM, on the same lattice but without dispersion forces. The perfect cell's atoms hardly moved. The valence-band top is the perfect cell's highest level, moved by r²SCAN's step from its k-point to the true top, and the gap of 0.5 eV is DD-RSH-CAM's by our DFT code. DD-RSH-CAM's share of exact exchange falls from 100% at short range to 7% at long range, which is the inverse of the crystal's electronic permittivity, and is half way between at 0.4 Å.", "With r²SCAN+rVV10, VASP also relaxed the states that are stable or nearly so in a larger supercell, of 128 atoms whose images lie 17.2 Å apart, and corrected them likewise. That changed their energies by −0.03 eV at +2, +0.03 eV at +1 and +0.10 eV at 0. DD-RSH-CAM wasn't run in that cell, and its energies at those charges are given the same changes.", "As the Fermi level rises through the gap, the defect's charge seems to go from +2 to +1, then 0. (+2/+1) isn't settled: at a charge of +1, the search for a trapped electron found only one that has at most a quarter of its orbital on any one atom, and whose depth this method can't give. (+1/0) isn't settled: at a charge of +1, the search for a trapped electron found only one that has at most a quarter of its orbital on any one atom, and whose depth this method can't give. It isn't known whether the defect can turn negative.", "Counting from the valence-band top, the study from r²SCAN+rVV10's energies, in HSE06's gap of 0.4 eV, has (+2/+1) at 0.42 eV; (+1/0) not settled. That puts (+2/+1) 0.01 eV below HSE06's conduction-band bottom.", "At a charge of +2, it has 4 As at 2.61 Å, where In had 4 As at 2.63 Å.", "The defect's own relaxation in DD-RSH-CAM gained 0.02 eV at +2, 0.01 eV at +1, 0.02 eV at 0, 0.03 eV at −1 and 0.03 eV at −2.", "These further numbers aren't settled. By DD-RSH-CAM's own states, at +2, +1, 0, −1 and −2, (+2/+1) lies 0.17 eV inside the conduction band, and (+1/0) lies 0.49 eV inside the conduction band.", "This defect has settled charges or levels only in r²SCAN+rVV10, so no other functional confirms them.", "Across a series of dopants on In's site in this crystal, r²SCAN+rVV10 and HSE06 only partly agree on the trend of the levels that both give as values. Among 14 dopants, 27 pairs of those levels have the same charges and lie at least 5% of the gap apart in some functional, and both put 20 of these pairs in the same order. That leaves out any level that one of them doesn't settle, on which they may agree less. On whether a dopant can turn positive, negative, both or neither anywhere in the gap, they agree for 20 of the 21 whose stable charges both give. DD-RSH-CAM has too few of those levels to be compared.", "The remaining notes are on the crystal's structure and ground state.", "In r²SCAN+rVV10, a gap as narrow as this crystal's is often half the real one, or less."]}, "run_times": {"this_property": ["Our DFT code, r²SCAN DFPT permittivity and Born charges with their ground state (2 atoms, 9×9×9 k-mesh, 14×14×14 k-mesh for the density and further k-points of its own for the field's response): 18 s on 4 vCPUs (Intel Xeon).", "Our DFT code, RPA@r²SCAN dielectric matrix at one q-point with its ground state (2 atoms, 2×2×2 k-mesh, 505 empty bands, 150 eV screening cutoff): 3 s on 4 vCPUs (Intel Xeon).", "Our DFT code, DD-RSH-CAM single point (2 atoms, 7×7×7 k-mesh): 9 s on 16 vCPUs (Intel Xeon).", "Our DFT code, DD-RSH-CAM's screened stand-in single point with band energies, 2 runs (2 atoms, 7×7×7 k-mesh): 13 s (bands at 1 k-point) and 17 s (bands at 2 k-points) on 16 vCPUs (Intel Xeon).", "Our DFT code, r²SCAN single point, 2 runs (2 atoms): 2 s (6×6×6 k-mesh) and 6 s (9×9×9 k-mesh) on 4 vCPUs (AMD EPYC 9R45).", "Our DFT code, r²SCAN single point with band energies, 4 runs (2 atoms, 7×7×7 k-mesh): from 3 s (bands at 2 k-points) to 5 s (bands at 4 k-points) on 4 vCPUs, summing to 16 s.", "Our DFT code, HSE06 single point with band energies, 2 runs (2 atoms, 7×7×7 k-mesh): 5 s (bands at 1 k-point) and 17 s (bands at 2 k-points) on 16 vCPUs (AMD EPYC).", "Our DFT code, r²SCAN DFPT permittivity and Born charges with their ground state (2 atoms, 5×5×5 k-mesh): 16 s on 4 vCPUs (Intel Xeon Platinum 8488C).", "Our DFT code, r²SCAN DFPT Γ-point phonons with their ground state (2 atoms, 5×5×5 k-mesh): 31 s on 4 vCPUs (Intel Xeon Platinum 8259CL).", "pydefect, finite-size charge corrections, 28 runs: 1 to 4 s each on 4 vCPUs (AMD EPYC), summing to 66 s.", "Its runs, timed or not, include those on the perfect crystal, and the semilocal search for the defect's structures."]}}